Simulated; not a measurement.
{"formula": "SrGaH5", "space_group": "Pnma", "property": "infrared spectrum", "method": {"name": "r²SCAN, from the harmonic vibrations at Γ and the Born charges", "program": "dft", "known_error": "In our tests of r²SCAN on 200 measured infrared and Raman lines of 41 crystals, half of the frequencies were within 1.6% and nine in ten within 7%, soft ones worst, but no intensity was compared with a measurement."}, "notes": ["By symmetry, the optical modes are 13Ag + 8B1g + 13B2g + 8B3g, seen in Raman spectra alone; 12B1u + 7B2u + 12B3u, seen in infrared spectra alone; and 8Au, seen in neither.", "Only a few kinds of bond are examined in naming a mode's motion, so it may also stretch others.", "The lines are at their harmonic, transverse frequencies. Stability away from Γ wasn't calculated. Intensities are areas, averaged over directions and for a mole of the formula as it's written. A relative one has the largest as 100, and is null where symmetry forbids the line. Brackets give the direction of the field that is absorbed. Only the main shares of the kinetic energy are given.", "The remaining notes are on the crystal's structure and ground state.", "The gap in r²SCAN is typically 20 to 30% too narrow, by our tests."], "caution": "Some of these results are doubtful; see the notes after them.", "structure": {"cell": {"a": 8.53, "b": 4.708, "c": 8.775}, "sites": [["Sr", "4c", 0.0065, 0.25, 0.1839], ["Ga", "4c", 0.1647, 0.25, 0.5835], ["H", "4c", 0.023, 0.25, 0.9118], ["H", "4c", 0.2159, 0.25, 0.41], ["H", "4c", 0.479, 0.25, 0.9028], ["H", "8d", 0.2253, 0.5235, 0.6691]], "relaxed_in": "r²SCAN", "starting_structure": "a calculated one from the Materials Project"}, "values": {"infrared_active_lines": 31, "strongest_line_cm-1": 531, "its_intensity_km_per_mol": 1257, "total_intensity_km_per_mol": 9562, "highest_polar_longitudinal_frequency_cm-1": 1933, "lines": [{"frequency_cm-1": 61, "symmetry": "Au", "relative_intensity": null, "raman_active": false, "kinetic_energy": "Sr 96%"}, {"frequency_cm-1": 67, "symmetry": "B3u (∥ a)", "relative_intensity": 0, "raman_active": false, "kinetic_energy": "Sr 91%"}, {"frequency_cm-1": 68, "symmetry": "B1g", "relative_intensity": null, "raman_active": true, "kinetic_energy": "Sr 58%, Ga 38%"}, {"frequency_cm-1": 69, "symmetry": "Ag", "relative_intensity": null, "raman_active": true, "kinetic_energy": "Sr 67%, Ga 31%"}, {"frequency_cm-1": 72, "symmetry": "B2u (∥ b)", "relative_intensity": 6, "raman_active": false, "kinetic_energy": "Ga 41%, Sr 37%, H 22%"}, {"frequency_cm-1": 82, "symmetry": "B1u (∥ c)", "relative_intensity": 0, "raman_active": false, "kinetic_energy": "Ga 82%", "motion": "shifts GaH₄ groups"}, {"frequency_cm-1": 87, "symmetry": "Au", "relative_intensity": null, "raman_active": false, "kinetic_energy": "Ga 91%", "motion": "shifts GaH₄ groups"}, {"frequency_cm-1": 89, "symmetry": "B2g", "relative_intensity": null, "raman_active": true, "kinetic_energy": "Ga 61%, Sr 38%", "motion": "shifts GaH₄ groups"}, {"frequency_cm-1": 95, "symmetry": "Ag", "relative_intensity": null, "raman_active": true, "kinetic_energy": "Ga 81%, Sr 15%", "motion": "shifts GaH₄ groups"}, {"frequency_cm-1": 96, "symmetry": "B3g", "relative_intensity": null, "raman_active": true, "kinetic_energy": "Sr 91%"}, {"frequency_cm-1": 102, "symmetry": "Ag", "relative_intensity": null, "raman_active": true, "kinetic_energy": "Ga 61%, Sr 37%", "motion": "shifts GaH₄ groups"}, {"frequency_cm-1": 104, "symmetry": "B2g", "relative_intensity": null, "raman_active": true, "kinetic_energy": "Ga 87%", "motion": "shifts GaH₄ groups"}, {"frequency_cm-1": 104, "symmetry": "B3u (∥ a)", "relative_intensity": 0, "raman_active": false, "kinetic_energy": "Ga 75%, Sr 22%", "motion": "shifts GaH₄ groups"}, {"frequency_cm-1": 113, "symmetry": "B1u (∥ c)", "relative_intensity": 3, "raman_active": false, "kinetic_energy": "Ga 58%, Sr 38%", "motion": "shifts GaH₄ groups"}, {"frequency_cm-1": 114, "symmetry": "B3g", "relative_intensity": null, "raman_active": true, "kinetic_energy": "Ga 88%", "motion": "shifts GaH₄ groups"}, {"frequency_cm-1": 122, "symmetry": "B3u (∥ a)", "relative_intensity": 0, "raman_active": false, "kinetic_energy": "Ga 66%, Sr 31%", "motion": "shifts GaH₄ groups"}, {"frequency_cm-1": 123, "symmetry": "B1u (∥ c)", "relative_intensity": 0, "raman_active": false, "kinetic_energy": "Sr 90%"}, {"frequency_cm-1": 133, "symmetry": "B1g", "relative_intensity": null, "raman_active": true, "kinetic_energy": "Ga 56%, Sr 41%", "motion": "shifts GaH₄ groups"}, {"frequency_cm-1": 135, "symmetry": "B2g", "relative_intensity": null, "raman_active": true, "kinetic_energy": "Sr 61%, Ga 36%"}, {"frequency_cm-1": 145, "symmetry": "Ag", "relative_intensity": null, "raman_active": true, "kinetic_energy": "Sr 80%, Ga 20%"}, {"frequency_cm-1": 157, "symmetry": "B2g", "relative_intensity": null, "raman_active": true, "kinetic_energy": "Sr 90%"}, {"frequency_cm-1": 203, "symmetry": "B2u (∥ b)", "relative_intensity": 0, "raman_active": false, "kinetic_energy": "H 83%", "motion": "turns GaH₄ groups"}, {"frequency_cm-1": 255, "symmetry": "B3g", "relative_intensity": null, "raman_active": true, "kinetic_energy": "H 99%", "motion": "turns GaH₄ groups"}, {"frequency_cm-1": 260, "symmetry": "Au", "relative_intensity": null, "raman_active": false, "kinetic_energy": "H 99%", "motion": "turns GaH₄ groups"}, {"frequency_cm-1": 321, "symmetry": "B1g", "relative_intensity": null, "raman_active": true, "kinetic_energy": "H 97%", "motion": "turns GaH₄ groups"}, {"frequency_cm-1": 426, "symmetry": "B3u (∥ a)", "relative_intensity": 0, "raman_active": false, "kinetic_energy": "H 99%", "motion": "turns GaH₄ groups"}, {"frequency_cm-1": 439, "symmetry": "Au", "relative_intensity": null, "raman_active": false, "kinetic_energy": "H 99%", "motion": "turns GaH₄ groups"}, {"frequency_cm-1": 446, "symmetry": "Ag", "relative_intensity": null, "raman_active": true, "kinetic_energy": "H 99%", "motion": "turns GaH₄ groups"}, {"frequency_cm-1": 448, "symmetry": "B1u (∥ c)", "relative_intensity": 6, "raman_active": false, "kinetic_energy": "H 98%", "motion": "turns GaH₄ groups"}, {"frequency_cm-1": 449, "symmetry": "B2u (∥ b)", "relative_intensity": 2, "raman_active": false, "kinetic_energy": "H 99%", "motion": "turns GaH₄ groups"}, {"frequency_cm-1": 451, "symmetry": "B3g", "relative_intensity": null, "raman_active": true, "kinetic_energy": "H 100%", "motion": "turns GaH₄ groups"}, {"frequency_cm-1": 454, "symmetry": "B1g", "relative_intensity": null, "raman_active": true, "kinetic_energy": "H 100%", "motion": "turns GaH₄ groups"}, {"frequency_cm-1": 483, "symmetry": "B2g", "relative_intensity": null, "raman_active": true, "kinetic_energy": "H 100%"}, {"frequency_cm-1": 514, "symmetry": "B2g", "relative_intensity": null, "raman_active": true, "kinetic_energy": "H 100%"}, {"frequency_cm-1": 519, "symmetry": "Ag", "relative_intensity": null, "raman_active": true, "kinetic_energy": "H 100%"}, {"frequency_cm-1": 531, "symmetry": "B3u (∥ a)", "relative_intensity": 100, "raman_active": false, "kinetic_energy": "H 98%"}, {"frequency_cm-1": 567, "symmetry": "B1u (∥ c)", "relative_intensity": 9, "raman_active": false, "kinetic_energy": "H 98%"}, {"frequency_cm-1": 643, "symmetry": "B2u (∥ b)", "relative_intensity": 95, "raman_active": false, "kinetic_energy": "H 96%", "motion": "bends GaH₄ groups"}, {"frequency_cm-1": 647, "symmetry": "Au", "relative_intensity": null, "raman_active": false, "kinetic_energy": "H 96%", "motion": "bends GaH₄ groups"}, {"frequency_cm-1": 669, "symmetry": "B1u (∥ c)", "relative_intensity": 79, "raman_active": false, "kinetic_energy": "H 97%", "motion": "bends GaH₄ groups"}, {"frequency_cm-1": 683, "symmetry": "Ag", "relative_intensity": null, "raman_active": true, "kinetic_energy": "H 97%", "motion": "bends GaH₄ groups"}, {"frequency_cm-1": 699, "symmetry": "B3u (∥ a)", "relative_intensity": 13, "raman_active": false, "kinetic_energy": "H 98%", "motion": "bends GaH₄ groups"}, {"frequency_cm-1": 706, "symmetry": "B3g", "relative_intensity": null, "raman_active": true, "kinetic_energy": "H 98%", "motion": "bends GaH₄ groups"}, {"frequency_cm-1": 710, "symmetry": "B1g", "relative_intensity": null, "raman_active": true, "kinetic_energy": "H 98%", "motion": "bends GaH₄ groups"}, {"frequency_cm-1": 712, "symmetry": "Au", "relative_intensity": null, "raman_active": false, "kinetic_energy": "H 99%"}, {"frequency_cm-1": 715, "symmetry": "B2u (∥ b)", "relative_intensity": 76, "raman_active": false, "kinetic_energy": "H 99%"}, {"frequency_cm-1": 741, "symmetry": "B2g", "relative_intensity": null, "raman_active": true, "kinetic_energy": "H 98%", "motion": "bends GaH₄ groups"}, {"frequency_cm-1": 833, "symmetry": "B1u (∥ c)", "relative_intensity": 41, "raman_active": false, "kinetic_energy": "H 100%", "motion": "bends GaH₄ groups"}, {"frequency_cm-1": 847, "symmetry": "B3u (∥ a)", "relative_intensity": 2, "raman_active": false, "kinetic_energy": "H 100%", "motion": "bends GaH₄ groups"}, {"frequency_cm-1": 853, "symmetry": "B2g", "relative_intensity": null, "raman_active": true, "kinetic_energy": "H 100%", "motion": "bends GaH₄ groups"}, {"frequency_cm-1": 854, "symmetry": "Ag", "relative_intensity": null, "raman_active": true, "kinetic_energy": "H 100%", "motion": "bends GaH₄ groups"}, {"frequency_cm-1": 885, "symmetry": "B3u (∥ a)", "relative_intensity": 47, "raman_active": false, "kinetic_energy": "H 99%", "motion": "bends GaH₄ groups"}, {"frequency_cm-1": 885, "symmetry": "B1u (∥ c)", "relative_intensity": 16, "raman_active": false, "kinetic_energy": "H 99%", "motion": "bends GaH₄ groups"}, {"frequency_cm-1": 886, "symmetry": "B3g", "relative_intensity": null, "raman_active": true, "kinetic_energy": "H 100%"}, {"frequency_cm-1": 888, "symmetry": "B1g", "relative_intensity": null, "raman_active": true, "kinetic_energy": "H 100%"}, {"frequency_cm-1": 889, "symmetry": "Ag", "relative_intensity": null, "raman_active": true, "kinetic_energy": "H 99%", "motion": "bends GaH₄ groups"}, {"frequency_cm-1": 890, "symmetry": "Au", "relative_intensity": null, "raman_active": false, "kinetic_energy": "H 100%", "motion": "bends GaH₄ groups"}, {"frequency_cm-1": 899, "symmetry": "B2u (∥ b)", "relative_intensity": 4, "raman_active": false, "kinetic_energy": "H 100%", "motion": "bends GaH₄ groups"}, {"frequency_cm-1": 912, "symmetry": "B3g", "relative_intensity": null, "raman_active": true, "kinetic_energy": "H 100%"}, {"frequency_cm-1": 914, "symmetry": "B1g", "relative_intensity": null, "raman_active": true, "kinetic_energy": "H 100%", "motion": "bends GaH₄ groups"}, {"frequency_cm-1": 954, "symmetry": "B2g", "relative_intensity": null, "raman_active": true, "kinetic_energy": "H 100%"}, {"frequency_cm-1": 954, "symmetry": "Ag", "relative_intensity": null, "raman_active": true, "kinetic_energy": "H 100%"}, {"frequency_cm-1": 956, "symmetry": "B2g", "relative_intensity": null, "raman_active": true, "kinetic_energy": "H 99%", "motion": "bends GaH₄ groups"}, {"frequency_cm-1": 980, "symmetry": "B3u (∥ a)", "relative_intensity": 0, "raman_active": false, "kinetic_energy": "H 99%"}, {"frequency_cm-1": 984, "symmetry": "B1u (∥ c)", "relative_intensity": 17, "raman_active": false, "kinetic_energy": "H 99%"}, {"frequency_cm-1": 1802, "symmetry": "B3u (∥ a)", "relative_intensity": 51, "raman_active": false, "kinetic_energy": "H 99%", "motion": "stretches Ga–H antisymmetrically"}, {"frequency_cm-1": 1805, "symmetry": "Ag", "relative_intensity": null, "raman_active": true, "kinetic_energy": "H 99%", "motion": "stretches Ga–H antisymmetrically"}, {"frequency_cm-1": 1808, "symmetry": "B2g", "relative_intensity": null, "raman_active": true, "kinetic_energy": "H 99%", "motion": "stretches Ga–H antisymmetrically"}, {"frequency_cm-1": 1819, "symmetry": "B1u (∥ c)", "relative_intensity": 67, "raman_active": false, "kinetic_energy": "H 99%", "motion": "stretches Ga–H antisymmetrically"}, {"frequency_cm-1": 1821, "symmetry": "B1u (∥ c)", "relative_intensity": 17, "raman_active": false, "kinetic_energy": "H 99%", "motion": "stretches Ga–H antisymmetrically"}, {"frequency_cm-1": 1823, "symmetry": "Ag", "relative_intensity": null, "raman_active": true, "kinetic_energy": "H 99%", "motion": "stretches Ga–H antisymmetrically"}, {"frequency_cm-1": 1843, "symmetry": "B2u (∥ b)", "relative_intensity": 96, "raman_active": false, "kinetic_energy": "H 99%", "motion": "stretches Ga–H antisymmetrically"}, {"frequency_cm-1": 1848, "symmetry": "B2g", "relative_intensity": null, "raman_active": true, "kinetic_energy": "H 99%", "motion": "stretches Ga–H"}, {"frequency_cm-1": 1848, "symmetry": "B1g", "relative_intensity": null, "raman_active": true, "kinetic_energy": "H 99%", "motion": "stretches Ga–H antisymmetrically"}, {"frequency_cm-1": 1850, "symmetry": "Au", "relative_intensity": null, "raman_active": false, "kinetic_energy": "H 99%", "motion": "stretches Ga–H antisymmetrically"}, {"frequency_cm-1": 1850, "symmetry": "B3g", "relative_intensity": null, "raman_active": true, "kinetic_energy": "H 99%", "motion": "stretches Ga–H antisymmetrically"}, {"frequency_cm-1": 1861, "symmetry": "B3u (∥ a)", "relative_intensity": 0, "raman_active": false, "kinetic_energy": "H 99%", "motion": "stretches Ga–H"}, {"frequency_cm-1": 1913, "symmetry": "B1u (∥ c)", "relative_intensity": 8, "raman_active": false, "kinetic_energy": "H 100%", "motion": "stretches Ga–H"}, {"frequency_cm-1": 1922, "symmetry": "Ag", "relative_intensity": null, "raman_active": true, "kinetic_energy": "H 100%", "motion": "stretches Ga–H"}, {"frequency_cm-1": 1925, "symmetry": "B2g", "relative_intensity": null, "raman_active": true, "kinetic_energy": "H 99%", "motion": "stretches Ga–H"}, {"frequency_cm-1": 1930, "symmetry": "B3u (∥ a)", "relative_intensity": 4, "raman_active": false, "kinetic_energy": "H 99%", "motion": "stretches Ga–H"}]}, "ground_state": {"method": "r²SCAN", "program": "dft", "energy_above_hull_meV_per_atom": 24, "magnetic_order": "none"}, "notes_on_the_results": {"notes": ["The second strongest line, at 1843 cm⁻¹, is 96% as strong as the strongest, so a small error could make them change places.", "The Born charges, as means over directions and each element's atoms, are 2.24 for Sr, 1.57 for Ga and −0.76 for H. A line's dipole needn't follow from the mean Born charges, since their principal values run from −1.16 to −0.42 for H.", "The polar mode at 72 cm⁻¹ is so soft that a small error in the forces would move it far."]}, "run_times": {"this_property": ["r²SCAN DFPT Γ-point phonons, permittivity and Born charges with their ground state (28 atoms, 24 k-points, further k-points of its own for the field's response): 30 s on 16 vCPUs (AMD EPYC)."]}}